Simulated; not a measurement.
{"formula": "C14H12F2N6O2S", "space_group": "P-1", "property": "orbital make-up of the electronic states", "method": {"name": "r²SCAN+rVV10, with Löwdin's projections of the states", "program": "our DFT code", "known_error": "In our tests on 61 crystals, our DFT code and VASP agreed within 0.05 eV on a centre and 1 point on a share nine times in ten, but another choice of orbitals often changes a share by 10 to 60% of itself, and typically moves a centre by 0.1 eV, or by 0.3 for an early metal's d and 0.7 for a metal's p."}, "notes": ["Our DFT code projects the states on free atoms' orbitals, made orthogonal by Löwdin's method, and our own script averages over energy, so counts and shares are approximate.", "A shell's centre is the mean energy of the middle 80% of its filled states, over all its element's atoms, and its marks are the means around their 10% and 90% points. Its count includes its share of the bonds, so a formally empty shell has one too.", "Energies are from the valence-band top, and states are counted down to −12 eV. A shell may have gaps between its marks, so its centre is a mean and needn't be a level. Weight in a distant band can pull a mark far out, and the centre too.", "The shares of the highest filled and the lowest empty state are means over any states that are degenerate with them. Those within 0.3 eV can differ, since a flatter band nearby can outweigh that state.", "The rest of the states lies in shells that aren't named, such as most elements' outer s, or in no orbital, as between the atoms.", "The remaining notes are on the crystal's structure and ground state.", "In a crystal of molecules, the gap in r²SCAN+rVV10 was typically 35 to 45% narrower than by G₀W₀ in our tests."], "caution": "Some of these results are doubtful; see the notes after them.", "values": {"filled_shells": {"C 2p": {"electrons_per_atom": 2.6, "centre_eV": -4.98, "lower_mark_eV": -9.2, "upper_mark_eV": -1.1}, "H 1s": {"electrons_per_atom": 0.6, "centre_eV": -5.49, "lower_mark_eV": -9.3, "upper_mark_eV": -2.9}, "O 2p": {"electrons_per_atom": 4.8, "centre_eV": -3.64, "lower_mark_eV": -7.1, "upper_mark_eV": -2.2}, "N 2p": {"electrons_per_atom": 3.5, "centre_eV": -4.34, "lower_mark_eV": -9.8, "upper_mark_eV": -1.2}, "S 3p": {"electrons_per_atom": 1.5, "centre_eV": -7.47, "lower_mark_eV": -10.2, "upper_mark_eV": -4.4}, "F 2p": {"electrons_per_atom": 5.3, "centre_eV": -5.77, "lower_mark_eV": -9.1, "upper_mark_eV": -3.0}}, "shares_within_0.3_eV_of_the_valence_band_top_percent": {"C 2p": 77, "N 2p": 10, "F 2p": 9, "S 3p": 1, "the rest": 2}, "shares_within_0.3_eV_of_the_conduction_band_bottom_percent": {"C 2p": 64, "N 2p": 28, "H 1s": 2, "S 3p": 1, "O 2p": 1, "the rest": 4}, "shares_of_the_highest_filled_state_percent": {"C 2p": 79, "F 2p": 12, "N 2p": 7, "the rest": 2}, "shares_of_the_lowest_empty_state_percent": {"C 2p": 61, "N 2p": 30, "H 1s": 2, "S 3p": 1, "O 2p": 1, "the rest": 4}}, "structure": {"cell": {"a": 6.696, "b": 7.38, "c": 15.018, "alpha": 96.52, "beta": 96.69, "gamma": 93.17}, "sites": [["C", "2i", 0.0086, 0.2517, 0.0072], ["C", "2i", 0.1009, 0.7269, 0.9171], ["C", "2i", 0.1394, 0.0085, 0.3156], ["C", "2i", 0.1578, 0.457, 0.1629], ["C", "2i", 0.1949, 0.3384, 0.011], ["C", "2i", 0.2119, 0.0184, 0.2293], ["C", "2i", 0.2154, 0.3853, 0.5328], ["C", "2i", 0.2401, 0.4661, 0.4559], ["C", "2i", 0.2473, 0.4839, 0.6187], ["C", "2i", 0.3013, 0.8268, 0.9221], ["C", "2i", 0.2943, 0.652, 0.4639], ["C", "2i", 0.3027, 0.67, 0.6231], ["C", "2i", 0.3245, 0.7572, 0.5479], ["C", "2i", 0.4357, 0.6052, 0.1957], ["H", "2i", 0.0573, 0.8336, 0.0537], ["H", "2i", 0.0088, 0.0896, 0.3206], ["H", "2i", 0.0939, 0.8666, 0.3215], ["H", "2i", 0.1496, 0.4935, 0.7455], ["H", "2i", 0.215, 0.3856, 0.3902], ["H", "2i", 0.2588, 0.0584, 0.3699], ["H", "2i", 0.2795, 0.9686, 0.9105], ["H", "2i", 0.2896, 0.3345, 0.9572], ["H", "2i", 0.3146, 0.714, 0.4035], ["H", "2i", 0.3852, 0.8303, 0.9891], ["H", "2i", 0.3875, 0.7693, 0.8702], ["H", "2i", 0.3628, 0.903, 0.556], ["O", "2i", 0.2427, 0.1904, 0.8086], ["O", "2i", 0.4271, 0.1495, 0.672], ["N", "2i", 0.0271, 0.6229, 0.8408], ["N", "2i", 0.2073, 0.4067, 0.697], ["N", "2i", 0.2701, 0.0261, 0.1603], ["N", "2i", 0.2669, 0.4408, 0.0898], ["N", "2i", 0.2673, 0.5622, 0.2318], ["N", "2i", 0.4464, 0.5381, 0.1106], ["S", "2i", 0.3533, 0.2629, 0.7429], ["F", "2i", 0.1548, 0.2073, 0.5249], ["F", "2i", 0.3318, 0.7662, 0.7058]], "relaxed_in": "r²SCAN+rVV10", "starting_structure": "a measured one from the Crystallography Open Database"}, "ground_state": {"method": "r²SCAN+rVV10", "program": "our DFT code", "energy_above_hull_meV_per_atom": 321, "magnetic_order": "none"}, "notes_on_the_results": {"notes": ["What a shell has below the lowest energy that is counted, as in the 2s bands of N, O and F, is left out, so its count can be short. That limit may run through a band here, so the marks and centres of S 3p may depend on it.", "The remaining notes are on the crystal's structure and ground state.", "Its volume ends 8% smaller than in the measured structure from which it began. The calculation leaves out thermal and zero-point expansion."]}, "run_times": {"this_property": ["Our DFT code, r²SCAN+rVV10 single point with density of states (74 atoms, 48 k-points, 288-point k-mesh for the density of states): 3.1 min on 16 vCPUs (AMD EPYC)."]}}